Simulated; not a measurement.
{"formula": "TlSrSCl", "space_group": "R3m", "property": "spin–orbit splittings at the band edges", "method": {"name": "r²SCAN with spin–orbit coupling", "program": "dft", "known_error": "In our tests on 11 semiconductors with no atom heavier than tellurium, r²SCAN's split-off energies were typically 5% under the measured ones (in Carrier and Wei, arXiv:cond-mat/0403409), while its gaps are usually too narrow, and its spin splittings have had only one test against measurement (Sakano et al., arXiv:1205.3005)."}, "notes": ["The bands, and so the gap, were made self-consistent with spin–orbit coupling, with no atom moved.", "Coordinates of k are in the reciprocal axes of the conventional cell.", "The remaining notes are on the crystal's structure and ground state.", "Without spin–orbit coupling, the gap in r²SCAN+rVV10 of a halide of Tl or Pb is typically about 10% too narrow.", "With spin–orbit coupling a gap in r²SCAN+rVV10 is usually too narrow, so it needn't be nearer the real one than the gap without."], "values": {"r²SCAN_gap_without_the_coupling_eV": 3.13, "r²SCAN_gap_with_the_coupling_eV": 2.96, "valence_top_at": "zone-boundary point k = (0, 0, 1.5)", "conduction_bottom_at": "near k = (0.45, 0.1, 0.5)", "valence_spin_splitting_meV": 0, "valence_spin_splitting_coefficient_α_eV_Å": "under 0.05", "conduction_spin_splitting_meV": 200, "conduction_spin_splitting_coefficient_α_eV_Å": 0.63}, "structure": {"cell": {"a": 4.251, "c": 23.208}, "sites": [["Tl", "3a", 0, 0, 0], ["Sr", "3a", 0, 0, 0.1876], ["S", "3a", 0, 0, 0.5901], ["Cl", "3a", 0, 0, 0.7847]], "relaxed_in": "r²SCAN+rVV10", "starting_structure": "a calculated one from the Alexandria database"}, "ground_state": {"method": "r²SCAN+rVV10", "program": "dft", "energy_above_hull_meV_per_atom": 38, "magnetic_order": "none"}, "notes_on_the_results": {"notes": ["Without the coupling, neither edge is a threefold level that lies clear of the other bands, so no split-off energy is given.", "Spins at the valence edge: the band's two branches lie within 1 meV of each other. Near the zone-boundary point k = (0, 0, 1.5) they have no splitting that is linear in k, or one with a coefficient under 0.05 eV Å. The fit gives about 0.035, which is too small to be resolved here.", "Spins at the conduction edge: the band's two branches lie 197 meV apart. The edge lies 0.154 Å⁻¹ from the zone-boundary point k = (0.5, 0, 0.5), where time reversal makes them meet, and 42 meV lower than the band there. Near that point they part by 2αk, with a linear coefficient α of 0.63 eV Å along [0 1 0], 0.46 roughly along [2 1 0], and next to nothing at right angles to both. The spins mix Rashba's pattern with Dresselhaus's. Their component along any one axis makes up at most 64% of their squared length, with each direction of k weighted by its splitting squared. Rashba's pattern makes up 45% of the spins' squared length, with the same weights."]}, "run_times": {"this_property": ["r²SCAN single point, 2 runs (4 atoms): 5 s (81 k-points) and 11 s (392 k-points) on 4 vCPUs.", "r²SCAN single point with band energies, 2 runs (4 atoms, 81 k-points): 9 s (bands at 68 k-points) and 11 s (bands at 27 k-points) on 4 vCPUs.", "r²SCAN+SOC single point with band energies (4 atoms, 81 k-points, with a search for the band edges over many further k-points): 9 s on 16 vCPUs (AMD EPYC).", "Together these used 4.8 vCPU-minutes."]}}